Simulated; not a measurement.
{"formula": "CsTl2AcBr6", "space_group": "R3", "property": "effective masses", "method": {"name": "r²SCAN+rVV10 without spin–orbit coupling or phonons, as the bare bands' conductivity masses, averaged over each edge's carriers at 300 K", "program": "The DFT code and BoltzTraP2 26.3.1", "known_error": "Without spin–orbit coupling, masses in compounds of Tl, Pb, Bi, Po or At can be far off, and in our tests on two lead chalcogenides were about four times the measured ones or more."}, "notes": ["A carrier's mass is the harmonic mean over directions.", "The distance to the next band is the least at one k-point, among the states within 0.1 eV of the edge.", "Spin–orbit coupling on its heavy atoms can change the masses markedly.", "Coordinates of k are in the reciprocal axes of the conventional cell.", "The remaining notes are on the crystal's structure and ground state.", "Without spin–orbit coupling, the gap in r²SCAN+rVV10 of a halide of Tl or Pb is typically about 10% too narrow.", "With spin–orbit coupling a gap in r²SCAN+rVV10 is usually too narrow, so it needn't be nearer the real one than the gap without."], "caution": "The crystal's structure or ground state is in some doubt; see the notes after the results.", "structure": {"cell": {"a": 8.459, "c": 20.473}, "sites": [["Cs", "3a", 0, 0, 0], ["Tl", "3a", 0, 0, 0.219], ["Tl", "3a", 0, 0, 0.7399], ["Ac", "3a", 0, 0, 0.5266], ["Br", "9b", 0.0429, 0.7071, 0.1211], ["Br", "9b", 0.0882, 0.3758, 0.292]], "relaxed_in": "r²SCAN+rVV10", "starting_structure": "a calculated one from the Alexandria database"}, "values": {"electron_mass_mₑ": 1.4, "electron_masses_by_direction_mₑ": {"in the ab plane": 1.5, "along c": 1.3}, "electron_density_of_states_mass_mₑ": 4.0, "effective_density_of_conduction_states_at_300_K_per_cm3": 2e+20, "conduction_bottom_at": "near k = (0.47, −0.32, 0.85)", "distance_to_the_next_conduction_band_eV": 0.16, "hole_mass_mₑ": 1.5, "hole_masses_by_direction_mₑ": {"in the ab plane": 1.3, "along c": 1.9}, "hole_density_of_states_mass_mₑ": 1.4, "effective_density_of_valence_states_at_300_K_per_cm3": 3.9e+19, "valence_top_at": "Γ", "distance_to_the_next_valence_band_eV": 0.53}, "ground_state": {"method": "r²SCAN+rVV10", "program": "dft", "energy_above_hull_meV_per_atom": 90, "magnetic_order": "none"}, "notes_on_the_results": {"notes": ["The remaining notes are on the crystal's structure and ground state.", "The crystal's relaxation moved far from the starting structure."]}, "run_times": {"this_property": ["r²SCAN+rVV10 single point with band energies, 2 runs (10 atoms, 3×3×3 k-mesh): 48 s (bands at 1 k-point) and 71 s (bands at 23 k-points) on 4 vCPUs (Intel Xeon).", "r²SCAN+rVV10 single point with band energies, 4 runs (10 atoms, 3×3×3 k-mesh): from 39 s (bands at 320 k-points) to 77 s (bands at 258 k-points) on 16 vCPUs, summing to 4.2 min.", "BoltzTraP2, band interpolation and Boltzmann transport (10 atoms, 5 bands, 430 irreducible k-points): 3 s on 4 vCPUs (AMD EPYC).", "Together these used 76 vCPU-minutes."]}}